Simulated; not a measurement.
{"formula": "Ba3IrO7", "space_group": "P4/mbm", "property": "plasma frequency and Fermi velocity", "method": {"name": "r²SCAN", "program": "The DFT code and BoltzTraP2 26.3.1", "known_error": "In our tests on 28 metals, its plasma frequencies missed the measured ones by 13% in the median and were mostly too high, most of all in the magnets Fe and FeSn, at 1.7 and 2.6 times the measured."}, "notes": ["BoltzTraP2 interpolated the bands from 420 irreducible k-points. The sums over the Fermi surface are at 300 K, without spin–orbit coupling. The plasma frequency is Drude's, unscreened. All electrons are taken to have one mean free path λ, which isn't calculated. Correlations that make electrons heavier are left out.", "These are the figures of the magnetic order that is given, and can change much with that order.", "The remaining notes are on the crystal's structure and ground state.", "Without a U, r²SCAN can turn an insulating oxide or halide with moments into a metal.", "The magnetic orders were compared without spin–orbit coupling, which is strong on Ir, and can change which is lowest.", "r²SCAN can give a metal moments that are too large, or that the real one lacks, and can choose the wrong order."], "caution": "The crystal's structure or ground state is in some doubt; see the notes after the results.", "structure": {"cell": {"a": 7.833, "c": 5.663}, "sites": [["Ba", "2a", 0, 0, 0], ["Ba", "4h", 0.1833, 0.6833, 0.5], ["Ir", "2d", 0, 0.5, 0], ["O", "2b", 0, 0, 0.5], ["O", "4g", 0.1701, 0.6701, 0], ["O", "8k", 0.3829, 0.8829, 0.2364]], "relaxed_in": "r²SCAN", "starting_structure": "a calculated one from the Alexandria database"}, "values": {"plasma_frequency_eV": 0.85, "rms_fermi_velocity_1e5_m_per_s": 1.1, "resistivity_times_mean_free_path_1e-16_ohm_m2": 82.7, "lowest_plasma_frequency_eV": 0.81, "highest_plasma_frequency_eV": 0.86, "resistivity_times_mean_free_path_along_best_axis_1e-16_ohm_m2": 80.5, "resistivity_times_mean_free_path_along_worst_axis_1e-16_ohm_m2": 87.5, "spin_polarisation_of_current_percent": 100}, "ground_state": {"method": "r²SCAN", "program": "dft", "energy_above_hull_meV_per_atom": 112, "magnetic_order": "ferromagnetic", "kind_of_order_is_decided_in_this_method": false}, "notes_on_the_results": {"notes": ["The plasma frequency is 0.86 eV in the ab plane and 0.81 along c, with a root mean square of 0.85.", "The resistivity times λ is 80.5 × 10⁻¹⁶ Ω m² in the ab plane and 87.5 along c, with a harmonic mean of 82.7.", "The mean plasma frequency is 0.85 eV for the majority spin and 0.02 eV for the minority spin, which add in squares. In these sums the two spins have 0.35 and 0.00 states per eV and atom. With one relaxation time, the current's spin polarisation is 100%, in favour of the majority spin.", "The remaining notes are on the crystal's structure and ground state.", "The magnetic order is undecided, since the lowest states are too close to rank with confidence."]}, "run_times": {"this_property": ["r²SCAN single point with band energies, 7 runs (22 atoms, 384 k-points, spin-polarised): from 29 s (bands at 30 k-points) to 72 s (bands at 320 k-points) on 16 vCPUs (AMD EPYC), summing to 6.4 min.", "BoltzTraP2, band interpolation and Boltzmann transport, 4 runs (22 atoms): from 4 s (19 bands, 30 irreducible k-points) to 6 s (21 bands, 420 irreducible k-points) on 4 vCPUs (AMD EPYC), summing to 19 s.", "Together these used 1.7 vCPU-hours."]}}